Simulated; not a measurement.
{"material": "amorphous As₁₂Te₅₀S₃₈", "nominal_atomic_percent": {"As": 12.0, "S": 38.0, "Te": 50.0}, "how_its_cells_were_made": "A learned potential (a NEP) cooled 6 melts of about 100 atoms (starting temperature 1200 K) at 0.7 K/ps, under 0.3 GPa, and another, PET-MAD, annealed them. VASP, in r²SCAN+rVV10 without spin, then relaxed each glass's atoms and volume at 0 K. The melts were cooled under a load, which was chosen to bring six trial glasses near their measured densities. So fast a quench leaves more disorder than a real glass has, and the composition may really crystallise or unmix.", "cells": 6, "density": {"method": "The volume that VASP's r²SCAN+rVV10 gave after the learned potential's quench.", "known_error": "It was about 4% under the measured density in 32 chalcogenide glasses and films.", "g_per_cm3": 4.54}, "thermal_conductivity": {"method": "Calculated by the harmonic theory of Allen and Feldman, in r²SCAN+rVV10 without spin, by our plane-wave PAW DFT code. That relaxed each cell's atoms again at its volume, to 0.003 eV/Å, and found its force constants by perturbation theory, at 300 eV and Γ. They were interpolated to 4×4×4 wavevectors, with the long-ranged forces of the Born charges. Those forces are left out in cells 1, 2, 3, 4 and 6, and the levels there are smeared by 0.05 eV. A mode's diffusivity sums its couplings to the others by the heat flux, and we gave that sum's delta function a Gaussian's standard deviation of 0.36 to 0.38 meV, which is four spacings of the lower half of the modes. The modes have Bose–Einstein statistics, and the structure is frozen at every temperature. Anharmonicity, the long free paths of sound waves, any electrons' heat and a film's interfaces are left out.", "known_error": "It usually reads low, and it failed its check on changes. For about 35 chalcogenide glasses and films at room temperature, it gave a median of about 0.75 of the measured value, and 0.6 to 1.15 for eight in ten. Most bulk selenides read about 0.7, as did Ge₂Sb₂Te₅, the best-measured film, while one laboratory's films and two Te-rich glasses mostly read high. It followed the changes among bulk Ge–Ga–Se glasses, but among like tellurides it did worse than assuming none. Other temperatures are unchecked, and many such glasses soften or crystallise below 600 K.", "numerical_tests": "In tests on about ten chalcogenide cells, another k-point moved the value at 300 K by up to 4%, and the recommended 500 eV by about 1% at most. Leaving out the Born charges' forces lowered it by 2 to 6%. VASP's force constants, with our own sum, gave 7% more in one cell. Twice the atoms moved GeSe₂'s by −1 ± 3%.", "cautions": ["Some of these results are doubtful; see the notes after them."], "at_300_k_w_per_m_k": 0.14, "its_standard_error_over_the_cells": 0.002, "by_cell_at_300_k_w_per_m_k": {"1": 0.139, "2": 0.141, "3": 0.139, "4": 0.136, "5": 0.135, "6": 0.148}, "thermal_diffusivity_at_300_k_mm2_per_s": 0.111, "by_temperature_w_per_m_k": {"100 K": 0.129, "150 K": 0.135, "200 K": 0.138, "250 K": 0.139, "300 K": 0.14, "400 K": 0.14, "500 K": 0.141, "600 K": 0.141}, "notes_on_the_results": {"cautions": ["In cells 1, 2 and 3, some interpolated modes away from Γ are imaginary, and are left out.", "Cell 4: Its response to a field was very uneven, or off by over 10% by the program's estimate, so it was run again without the field."]}}, "minimum_thermal_conductivity": {"method": "Cahill and Pohl's formula, for comparison, with the speeds of sound from Voigt's averages of VASP's r²SCAN+rVV10 elastic constants. For those a learned potential proposed how the ions follow a strain.", "known_error": "It reads high. For about 35 chalcogenides, the value at 300 K was a median 1.3 times the measured one, and 1.1 to 2.1 for eight in ten. Such cells' Young's moduli average about 14% under the measured ones, so the speeds are probably a little low.", "longitudinal_and_transverse_speeds_km_per_s": [2.19, 1.17], "at_300_k_w_per_m_k": 0.25, "at_high_temperature_w_per_m_k": 0.25}, "thermodynamics": {"method": "Our harmonic sums over the same r²SCAN+rVV10 modes of our DFT code, at constant volume.", "known_error": "They weren't checked against measurements. They leave out anharmonicity, expansion, the glass transition and the configurational entropy.", "heat_capacity_j_per_g_k": {"100 K": 0.207, "150 K": 0.242, "200 K": 0.26, "250 K": 0.27, "300 K": 0.277, "400 K": 0.284, "500 K": 0.287, "600 K": 0.289}, "vibrational_entropy_at_300_k_j_per_k_and_mole_of_atoms": 42.7, "zero_point_energy_mev_per_atom": 26.9}, "vibrations": {"method": "Our sums over the same harmonic r²SCAN+rVV10 modes and Allen–Feldman diffusivities of our DFT code, with the cells pooled. A participation ratio is 1 where all atoms share a mode's energy equally.", "known_error": "They weren't checked against measurements. In four cells of various glasses, VASP's wavenumbers agreed within about 5 cm⁻¹ (root mean square). So small a cell describes the lowest band poorly, and overstates a localised mode's participation ratio.", "columns": ["per cent of the modes", "their mean diffusivity in mm²/s", "per cent of the conductivity at 300 K", "their mean participation ratio at Γ", "per cent of the infrared intensity at Γ, by the Born charges of cell 5"], "by_wavenumber_per_cm": {"0 to 50": [19.4, 0.286, 52.7, 0.4, 3.4], "50 to 100": [26.4, 0.133, 33.1, 0.36, 12.2], "100 to 150": [17.4, 0.056, 9.0, 0.23, 10.3], "150 to 200": [13.1, 0.026, 3.0, 0.14, 7.6], "200 to 250": [3.2, 0.008, 0.2, 0.04, 12.9], "250 to 300": [6.6, 0.015, 0.8, 0.05, 28.6], "300 to 350": [7.8, 0.015, 0.9, 0.07, 16.4], "350 to 400": [4.5, 0.005, 0.2, 0.04, 7.5], "400 to 450": [0.2, 0.0, 0.0, 0.02, 0.0], "450 to 500": [1.1, 0.0, 0.0, 0.02, 1.1], "500 to 550": [0.3, 0.0, 0.0, 0.02, 0.1]}}, "run_times": ["r²SCAN+rVV10 relaxation, perturbation theory and Allen–Feldman sums in our DFT code, 5 runs (100 atoms): 828 to 1,540 s each on 16 vCPUs (AMD EPYC, Intel Xeon).", "r²SCAN+rVV10 relaxation, perturbation theory with a field and Allen–Feldman sums in our DFT code, 2 runs (100 atoms): 792 to 1,155 s each on 16 vCPUs (AMD EPYC)."]}